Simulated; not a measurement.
{"formula": "C2H6BF4N5", "space_group": "P-1", "property": "Bader charges", "method": {"name": "r²SCAN+rVV10, with Bader's analysis of the density", "program": "our DFT code", "known_error": "In our tests on over 100 crystals, our DFT code's and VASP's mean charges of an element differed by 0.01 e in the median, and by about 0.3 e at most, in perchlorates, where our DFT code's match a calculation with all the electrons."}, "notes": ["Sites are numbered by element in the order of the structure's list, and are given only where an element's atoms differ by 0.05 e or more.", "A Bader charge is not an oxidation state: in a salt it's usually smaller, and in an alloy it also counts how the atoms share the space.", "Our own script averages the atoms' charges, and gives any maximum of the density on a bond between two like atoms of a non-metal or metalloid to those atoms.", "The remaining notes are on the crystal's structure and ground state.", "In a crystal of molecules, the gap in r²SCAN+rVV10 was typically 35 to 45% narrower than by G₀W₀ in our tests."], "values": {"mean_charges_e": {"C": 1.73, "H": 0.51, "B": 2.52, "N": -1.12, "F": -0.86}, "charges_of_unlike_sites_e": {"C1": 1.77, "C2": 1.69, "H1": 0.54, "H2": 0.5, "H3": 0.53, "H4": 0.47, "H5": 0.51, "H6": 0.51, "N1": -1.33, "N2": -1.28, "N3": -0.91, "N4": -1.29, "N5": -0.79}, "mean_basin_volumes_Å3": {"C": 4.5, "H": 2.7, "B": 1.0, "N": 14.3, "F": 15.2}}, "structure": {"cell": {"a": 5.122, "b": 7.388, "c": 8.864, "alpha": 104.73, "beta": 83.32, "gamma": 96.2}, "sites": [["C", "2i", 0.002, 0.3926, 0.1866], ["C", "2i", 0.2149, 0.5651, 0.382], ["H", "2i", 0.0781, 0.3232, 0.7139], ["H", "2i", 0.1894, 0.8014, 0.9737], ["H", "2i", 0.2026, 0.1572, 0.1831], ["H", "2i", 0.2463, 0.8422, 0.4914], ["H", "2i", 0.2943, 0.5777, 0.9334], ["H", "2i", 0.4373, 0.7005, 0.5546], ["B", "2i", 0.383, 0.131, 0.8102], ["N", "2i", 0.0264, 0.5662, 0.2837], ["N", "2i", 0.1546, 0.6621, 0.9288], ["N", "2i", 0.1731, 0.2945, 0.2263], ["N", "2i", 0.2788, 0.7127, 0.4986], ["N", "2i", 0.3086, 0.3995, 0.3501], ["F", "2i", 0.2355, 0.0459, 0.9205], ["F", "2i", 0.2382, 0.1076, 0.68], ["F", "2i", 0.3767, 0.9492, 0.2363], ["F", "2i", 0.4287, 0.3244, 0.8772]], "relaxed_in": "r²SCAN+rVV10", "starting_structure": "a calculated one from the Materials Project"}, "ground_state": {"method": "r²SCAN+rVV10", "program": "our DFT code", "energy_above_hull_meV_per_atom": 81, "magnetic_order": "none"}, "run_times": {"this_property": ["Our DFT code, r²SCAN+rVV10 single point with Bader charges (36 atoms, 120 k-points): 32 s on 16 vCPUs (Intel Xeon)."]}}